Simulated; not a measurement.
{"film": "amorphous In–Ga–Zn oxide (In:Ga:Zn = 1:4:1)", "defect": "none", "method": "Plane-wave PAW DFT in VASP 6.6.1, with the potentials In_d, Ga_d_GW, Zn, O and H, at 450 eV, in a periodic amorphous cell of about 72 metal atoms, made self-consistent at the one k-point (¼, ¼, ¼). Each run begins with a rough one in PBEsol, which in a charged cell gives a BRMIX warning, as it starts from neutral atoms. Every run is a single point at a structure that r²SCAN relaxed in our DFT code, in a cell that a learned potential had quenched. r²SCAN and LAK are meta-GGAs, and HSE06 is a screened hybrid. A quadrupole coupling, as NMR sees it, is C_Q = eQV_zz/h, where V_zz is the largest principal value in size of the electric field gradient at the nucleus, with the atoms at rest and no spin. η is that tensor's asymmetry, from 0 to 1, and near 1 the sign of C_Q means little. Q is 2.85783 for ²H, −25.58 for ¹⁷O, 772 for ¹¹⁵In, 107 for ⁷¹Ga and 122 for ⁶⁷Zn, in mb (Pyykkö, Mol. Phys. 116, 1328, 2018), the last good to 8%. The cores are frozen, so their polarisation is left out. Semicore r²SCAN frees the s and p shells under the metals' d shells, with their _sv_GW potentials at 520 eV. In, Ga and Zn count as bonded to O within 2.65, 2.35 and 2.5 Å, and to H within 2.45, 2.2 and 2.25, and H to O within 1.3.", "film's_making": "The film is modelled by 8 cubic, periodic and stoichiometric cells of 174 atoms, with no surface and no hydrogen of their own. A learned potential cooled each from a melt, at 10 K/ps from 1,900 to 700 K, at no pressure. r²SCAN relaxed the cells to zero pressure, though a cube keeps a shear stress of about 1 GPa, and aged them: it put a vacancy (neutral, and +2) or a proton at each O, or a hydride beside each metal atom, relaxed, undid that and relaxed again, and kept any form that was over 0.04 eV lower with no O–O or metal–metal bond. A wider search can still find lower ones. A sputtered or ALD film isn't made so, and its structure may differ.", "known_errors": "Against PySCF's r²SCAN with all electrons in 11 small molecules, the gradients at In, Ga and Zn were on average 10 to 12% too small with the usual potentials, and 2 to 4% with semicore ones, which free the next s and p shells. With either they were about 4% too small at O, and 3% too large at H. In four cells of amorphous InGaZnO₄, semicore potentials raised In's by 10%, Ga's by 9% and Zn's by 4%. No value here is corrected for that. In five defects' cells with the usual potentials, a cutoff of 600 eV or four k-points moved an element's in r²SCAN by under 1% on average. No larger cell was tried, and no second code has repeated a film.", "lab_check": "Against seven measured couplings of Zn, Ga and O in crystalline oxides and hydroxides, r²SCAN's median miss was 20%, which misses our bar of 15%, LAK's 20% and HSE06's 18%. r²SCAN's were 20 to 26% too small at three Ga, 43% at the one Zn, and up to 17% too large at three O. With semicore potentials, which we tried afterwards, its median miss was 18%. We found none at In or H, or in a film.", "series": "Quadrupole couplings: perfect cells of amorphous In–Ga–Zn oxide (In:Ga:Zn = 1:4:1)", "cell": {"name": "cell 1", "atoms": "In12 Ga48 Zn12 O102", "side_Å": 12.91, "film's_density_g/cm³": 5.53}, "¹¹⁵In": {"columns": "the atom (and its neighbours), its shortest and longest bonds in Å, C_Q in MHz in r²SCAN, LAK, HSE06 and semicore r²SCAN, and η in r²SCAN", "rows": ["0 (6 O) 2.10 2.34 -197 -196 -208 -215 0.53", "1 (6 O) 2.07 2.33 213 212 220 222 0.40", "2 (6 O) 2.14 2.27 93 92 98 102 0.35", "3 (5 O) 2.02 2.56 290 287 305 299 0.05", "4 (6 O) 2.01 2.39 -326 -325 -343 -335 0.74", "5 (5 O) 2.04 2.39 -224 -223 -235 -242 0.76", "6 (5 O) 2.03 2.26 -241 -238 -254 254 0.91", "7 (6 O) 2.10 2.50 -242 -240 -255 -250 0.87", "8 (5 O) 2.03 2.52 -245 -242 -260 -258 0.75", "9 (5 O) 2.09 2.25 -243 -241 -259 279 0.98", "10 (5 O) 2.02 2.24 144 142 154 151 0.81", "11 (5 O) 2.05 2.46 197 196 207 197 0.56"], "mean_size_of_C_Q_MHz": {"all": {"r²SCAN": 221, "LAK": 219, "HSE06": 233, "semicore r²SCAN": 234}, "the 7 with 5 O": {"r²SCAN": 226, "LAK": 224, "HSE06": 239, "semicore r²SCAN": 240}, "the 5 with 6 O": {"r²SCAN": 214, "LAK": 213, "HSE06": 225, "semicore r²SCAN": 225}}}, "⁷¹Ga": {"columns": "the atom (and its neighbours), its shortest and longest bonds in Å, C_Q in MHz in r²SCAN, LAK, HSE06 and semicore r²SCAN, and η in r²SCAN", "rows": ["12 (5 O) 1.87 2.02 14.4 14.4 14.8 16.0 0.46", "13 (6 O) 1.91 2.33 -13.5 -13.7 -14.0 -14.3 0.85", "14 (4 O) 1.80 1.86 11.5 11.5 12.1 12.7 0.73", "15 (4 O) 1.84 1.90 -15.6 -15.5 -16.2 -16.8 0.90", "16 (5 O) 1.86 1.98 -19.1 -19.3 -20.0 -21.1 0.86", "17 (4 O) 1.82 1.85 19.6 19.5 20.3 21.5 0.04", "18 (5 O) 1.84 2.04 24.0 24.3 24.7 26.0 0.48", "19 (4 O) 1.82 1.95 14.3 14.3 14.9 15.9 0.62", "20 (6 O) 1.92 2.07 -9.4 -9.5 -9.9 -9.4 0.73", "21 (4 O) 1.82 1.90 -12.6 -12.5 -13.1 -13.4 0.88", "22 (4 O) 1.84 1.87 24.3 24.3 25.0 27.2 0.66", "23 (5 O) 1.83 2.02 -18.7 -18.8 -19.5 -20.4 0.67", "24 (5 O) 1.84 2.27 -15.2 -15.4 -15.7 -16.3 0.53", "25 (4 O) 1.83 1.87 19.5 19.6 20.2 21.7 0.57", "26 (4 O) 1.82 1.86 9.2 9.1 9.4 10.1 0.35", "27 (4 O) 1.84 1.88 8.3 8.4 8.8 9.0 0.70", "28 (4 O) 1.82 1.88 18.5 18.7 19.0 19.7 0.38", "29 (4 O) 1.83 1.88 13.7 13.8 14.3 15.0 0.51", "30 (4 O) 1.82 1.93 10.2 10.2 10.6 11.2 0.72", "31 (5 O) 1.85 2.04 -19.8 -19.9 -20.5 -21.6 0.53", "32 (4 O) 1.81 1.94 25.9 26.1 27.1 27.8 0.41", "33 (5 O) 1.88 2.03 -13.4 -13.5 -13.8 -14.5 0.64", "34 (4 O) 1.80 1.88 -17.6 -17.6 -18.3 -19.3 0.58", "35 (5 O) 1.84 2.03 -20.5 -20.6 -21.3 -22.6 0.28", "36 (5 O) 1.85 2.08 -12.7 -12.9 -13.2 -13.1 0.57", "37 (4 O) 1.83 1.89 -20.3 -20.4 -21.2 -22.5 0.47", "38 (4 O) 1.82 1.90 -17.3 -17.4 -18.1 -18.8 0.63", "39 (4 O) 1.84 1.89 -7.4 -7.3 -7.5 -8.2 0.38", "40 (5 O) 1.88 2.06 26.5 26.5 27.3 29.3 0.17", "41 (4 O) 1.81 1.90 15.5 15.5 16.0 16.8 0.60", "42 (4 O) 1.86 1.90 21.6 21.7 22.2 23.9 0.53", "43 (4 O) 1.82 1.90 13.4 13.4 13.8 14.4 0.88", "44 (4 O) 1.80 1.90 22.6 22.6 23.4 24.7 0.17", "45 (4 O) 1.83 1.87 -15.0 -15.1 -15.8 -16.3 0.12", "46 (4 O) 1.83 1.87 -11.0 -10.9 -11.6 -12.0 0.26", "47 (4 O) 1.80 1.94 18.0 18.0 18.8 19.9 0.74", "48 (5 O) 1.83 2.18 -24.2 -24.5 -25.2 -26.2 0.88", "49 (5 O) 1.87 2.04 -13.9 -14.0 -14.4 -14.5 0.49", "50 (6 O) 1.91 2.16 -9.3 -9.4 -9.5 -9.5 0.53", "51 (4 O) 1.81 1.86 18.4 18.3 18.9 20.5 0.27", "52 (4 O) 1.81 1.87 18.7 18.5 19.1 20.4 0.43", "53 (4 O) 1.79 1.89 16.4 16.4 16.8 17.7 0.61", "54 (5 O) 1.87 2.04 20.1 20.1 20.9 21.9 0.35", "55 (5 O) 1.87 2.15 14.7 14.7 15.1 16.2 0.66", "56 (5 O) 1.86 2.28 -9.7 -9.8 -10.0 -10.6 0.16", "57 (4 O) 1.81 1.89 -15.3 -15.3 -15.9 -16.8 0.91", "58 (4 O) 1.83 1.87 8.4 8.4 8.6 9.3 0.73", "59 (4 O) 1.86 1.90 -9.3 -9.3 -9.7 -10.3 0.56"], "mean_size_of_C_Q_MHz": {"all": {"r²SCAN": 16.0, "LAK": 16.1, "HSE06": 16.6, "semicore r²SCAN": 17.4}, "the 30 with 4 O": {"r²SCAN": 15.6, "LAK": 15.7, "HSE06": 16.2, "semicore r²SCAN": 17.1}, "the 15 with 5 O": {"r²SCAN": 17.8, "LAK": 17.9, "HSE06": 18.4, "semicore r²SCAN": 19.4}, "the 3 with 6 O": {"r²SCAN": 10.8, "LAK": 10.9, "HSE06": 11.1, "semicore r²SCAN": 11.1}}}, "⁶⁷Zn": {"columns": "the atom (and its neighbours), its shortest and longest bonds in Å, C_Q in MHz in r²SCAN, LAK, HSE06 and semicore r²SCAN, and η in r²SCAN", "rows": ["60 (4 O) 1.91 2.03 26.0 26.5 26.3 27.5 0.43", "61 (5 O) 1.99 2.32 -11.7 -12.1 -12.1 -12.0 0.88", "62 (4 O) 1.88 1.96 -15.1 -15.1 -15.6 14.0 0.84", "63 (5 O) 1.99 2.17 8.8 9.1 8.8 9.6 0.39", "64 (4 O) 1.87 2.07 26.3 26.8 26.7 27.0 0.29", "65 (4 O) 1.92 2.28 33.5 34.2 33.9 34.7 0.43", "66 (4 O) 1.99 2.07 -19.7 -20.2 -20.4 -20.3 0.79", "67 (4 O) 1.89 2.14 19.3 19.6 19.7 19.6 0.76", "68 (4 O) 1.92 2.46 34.8 35.5 -35.6 37.3 0.96", "69 (5 O) 1.91 2.41 -24.1 -24.6 -24.8 -25.2 0.96", "70 (4 O) 1.86 2.01 -22.5 -22.7 -23.8 -23.4 0.32", "71 (4 O) 1.92 2.29 33.3 34.0 34.1 34.8 0.68"], "mean_size_of_C_Q_MHz": {"all": {"r²SCAN": 22.9, "LAK": 23.4, "HSE06": 23.5, "semicore r²SCAN": 23.8}, "the 9 with 4 O": {"r²SCAN": 25.6, "LAK": 26.1, "HSE06": 26.2, "semicore r²SCAN": 26.5}, "the 3 with 5 O": {"r²SCAN": 14.9, "LAK": 15.3, "HSE06": 15.2, "semicore r²SCAN": 15.6}}}, "¹⁷O": {"columns": "the atom (and its neighbours), its shortest and longest bonds in Å, C_Q in MHz in r²SCAN, LAK, HSE06 and semicore r²SCAN, and η in r²SCAN", "rows": ["72 (Ga3Zn) 1.89 2.29 -4.29 -4.11 -4.42 -4.30 0.55", "73 (Ga2Zn) 1.84 1.95 4.43 4.13 4.58 4.44 0.45", "74 (InGa2) 1.83 2.16 5.41 5.08 5.62 5.42 0.32", "75 (In2Ga) 1.87 2.15 4.26 3.93 4.48 4.26 0.32", "76 (InGa3) 1.87 2.34 3.58 3.43 3.69 3.59 0.84", "77 (Ga2Zn) 1.81 1.89 5.75 5.38 5.96 5.77 0.49", "78 (InGa2) 1.84 2.21 5.82 5.44 6.03 5.84 0.21", "79 (InGa2) 1.83 2.02 5.10 4.77 5.32 5.11 0.59", "80 (Ga2Zn) 1.84 2.02 4.79 4.52 4.95 4.79 0.69", "81 (Ga2Zn) 1.82 2.00 5.08 4.73 5.28 5.09 0.09", "82 (Ga2Zn) 1.83 1.90 4.84 -4.58 -5.02 -4.86 1.00", "83 (InGa2) 1.84 2.07 4.90 4.53 5.14 4.92 0.57", "84 (InGa2) 1.82 2.14 5.58 5.17 5.82 5.60 0.47", "85 (Ga3Zn) 1.87 2.46 3.20 2.98 3.36 3.21 0.48", "86 (InGaZn2) 1.84 2.17 -3.23 -3.05 -3.38 -3.25 0.57", "87 (InGa2) 1.81 2.15 5.10 4.67 5.35 5.11 0.42", "88 (InGa3) 1.92 2.52 2.24 2.15 2.33 2.25 0.60", "89 (InGaZn) 1.80 2.12 4.00 3.77 4.09 4.00 0.58", "90 (InGaZn) 1.87 2.21 4.65 4.40 4.75 4.66 0.47", "91 (GaZn3) 1.89 2.12 -1.87 -1.73 -1.96 -1.88 0.60", "92 (Ga2Zn) 1.81 1.88 4.84 4.44 5.05 4.85 0.59", "93 (Ga2Zn) 1.84 2.06 6.03 5.66 6.24 6.05 0.36", "94 (In2Ga2) 2.00 2.21 1.43 -1.35 1.48 1.42 0.98", "95 (Ga3) 1.81 1.94 4.82 4.60 4.95 4.83 0.34", "96 (InGa2) 1.81 2.10 5.64 5.27 5.84 5.64 0.61", "97 (InGaZn) 1.84 2.01 5.40 5.04 5.61 5.39 0.27", "98 (InGa2) 1.83 2.06 4.45 4.09 4.71 4.46 0.92", "99 (Ga3) 1.85 1.94 5.06 4.74 5.25 5.08 0.49", "100 (Ga3) 1.89 1.93 6.56 6.12 6.79 6.57 0.11", "101 (InGaZn) 1.87 2.14 5.01 4.69 5.17 5.01 0.58", "102 (Ga2Zn) 1.84 1.96 6.57 6.22 6.71 6.57 0.60", "103 (Ga3) 1.87 1.92 4.60 4.35 4.76 4.61 0.27", "104 (Ga2Zn) 1.83 1.92 4.84 4.57 5.01 4.86 0.63", "105 (Ga3) 1.83 1.99 5.44 5.22 5.54 5.44 0.30", "106 (Ga3) 1.85 1.89 4.94 4.65 5.08 4.95 0.30", "107 (InGa2) 1.85 2.14 5.81 5.54 5.95 5.82 0.32", "108 (InGa2) 1.86 2.11 3.84 3.57 3.96 3.85 0.11", "109 (Ga2Zn) 1.83 2.07 4.77 4.48 4.91 4.78 0.86", "110 (InGa2) 1.87 2.18 5.88 5.42 6.13 5.91 0.11", "111 (InGa2) 1.85 2.03 5.33 4.95 5.55 5.34 0.54", "112 (InGaZn2) 1.85 2.28 -3.11 -3.00 -3.22 -3.12 0.89", "113 (InGa2) 1.82 2.08 5.30 4.78 5.60 5.30 0.19", "114 (In2GaZn) 1.82 2.34 -3.82 -3.67 -3.97 -3.83 0.74", "115 (In2Ga2) 1.92 2.15 2.33 2.20 2.44 2.33 0.74", "116 (Ga3) 1.86 1.99 6.30 5.90 6.51 6.32 0.25", "117 (In2Zn) 1.97 2.15 -3.91 -3.70 -4.16 -3.89 1.00", "118 (Ga2Zn) 1.82 1.96 5.40 4.97 5.60 5.41 0.17", "119 (Ga2Zn) 1.80 1.99 4.78 4.48 4.93 4.79 0.67", "120 (Ga4) 1.84 2.28 4.34 4.16 4.43 4.35 0.44", "121 (InGa2Zn) 1.97 2.07 2.80 2.57 2.98 2.79 0.58", "122 (InGa2Zn) 1.88 2.41 -3.56 -3.39 -3.67 -3.57 0.44", "123 (InGa2) 1.96 2.22 4.22 4.03 4.36 4.23 0.51", "124 (InGa2) 1.86 2.23 -2.17 -2.02 2.30 -2.18 0.95", "125 (Ga2Zn) 1.84 1.91 5.10 4.83 5.25 5.12 0.42", "126 (Ga2Zn) 1.83 2.06 4.20 3.89 4.36 4.21 0.68", "127 (InGa2) 1.83 2.16 4.06 3.85 4.16 4.07 0.49", "128 (Ga3Zn) 1.88 2.03 -2.57 -2.51 -2.62 -2.58 0.80", "129 (InGa2Zn) 1.86 2.33 -3.40 -3.24 -3.49 -3.40 0.72", "130 (In2Ga) 1.84 2.24 5.40 5.03 5.64 5.40 0.72", "131 (InGaZn) 1.84 2.07 3.16 2.95 3.29 3.16 0.70", "132 (InGa3) 1.87 2.56 -2.14 -2.05 -2.21 -2.14 0.75", "133 (Ga2Zn) 1.81 1.99 5.04 4.67 5.24 5.05 0.73", "134 (InGa2) 1.89 2.18 3.84 3.66 3.94 3.84 0.54", "135 (InGaZn) 1.84 2.07 4.72 -4.36 4.97 4.72 0.97", "136 (Ga2Zn) 1.86 1.96 6.18 5.75 6.36 6.19 0.42", "137 (Ga3) 1.84 1.98 6.16 5.73 6.39 6.18 0.31", "138 (InGa2) 1.80 2.14 5.47 5.04 5.70 5.48 0.69", "139 (InGa2) 1.82 2.07 6.41 6.04 6.61 6.42 0.41", "140 (InGa2) 1.87 2.39 4.81 4.48 5.02 4.83 0.84", "141 (Ga3) 1.85 1.92 5.79 5.38 6.03 5.81 0.84", "142 (InGaZn2) 1.88 2.14 -1.11 -1.04 -1.18 -1.14 0.54", "143 (In2Ga) 1.86 2.15 5.09 4.70 5.29 5.09 0.12", "144 (Ga3) 1.82 1.99 4.15 3.86 4.32 4.17 0.70", "145 (InGa2) 1.86 2.11 3.87 3.67 4.00 3.88 0.34", "146 (Ga2Zn) 1.82 1.94 5.69 5.39 5.82 5.70 0.34", "147 (InGa2) 1.87 2.02 7.09 6.68 7.30 7.10 0.19", "148 (InGa2) 1.85 2.22 4.80 4.40 5.04 4.84 0.43", "149 (InGa2) 1.90 2.20 5.66 5.32 5.84 5.68 0.37", "150 (Ga3) 1.84 2.04 6.45 6.15 6.58 6.47 0.71", "151 (Ga3) 1.83 2.16 -4.54 -4.29 -4.70 -4.55 0.66", "152 (InGa2Zn) 1.90 2.32 4.05 3.81 4.21 4.06 0.78", "153 (Ga3) 1.79 2.08 4.33 4.03 4.53 4.35 0.76", "154 (Ga3) 1.88 1.99 4.12 3.89 4.30 4.13 0.17", "155 (InGaZn) 1.83 2.11 5.19 4.82 5.35 5.18 0.43", "156 (GaZn2) 1.83 1.94 5.53 5.11 5.71 5.54 0.48", "157 (In2Ga2) 1.90 2.39 2.39 -2.29 2.46 2.40 0.94", "158 (InGa2) 1.83 2.25 5.26 4.86 5.49 5.29 0.81", "159 (InGa2) 1.84 2.46 -3.48 -3.34 -3.56 -3.49 0.62", "160 (Ga3) 1.83 1.98 4.90 4.59 5.08 4.91 0.55", "161 (Ga2Zn) 1.84 1.97 4.47 4.05 4.68 4.48 0.43", "162 (Ga3Zn) 1.88 2.11 -1.92 -1.81 -2.02 -1.94 0.83", "163 (Ga3) 1.81 1.98 4.16 3.90 4.29 4.17 0.93", "164 (InGa2) 1.83 2.27 5.12 4.72 5.35 5.13 0.70", "165 (Ga3Zn) 1.94 2.31 2.86 2.69 3.01 2.88 0.18", "166 (In2Ga) 1.85 2.17 5.91 5.56 6.11 5.91 0.49", "167 (Ga3) 1.86 1.90 5.24 4.95 5.39 5.27 0.14", "168 (Ga2Zn) 1.85 2.04 4.93 4.63 5.11 4.95 0.38", "169 (Ga3) 1.86 2.02 4.75 4.38 4.98 4.77 0.37", "170 (Ga2Zn2) 1.81 2.14 2.18 2.05 2.24 2.18 0.41", "171 (In2GaZn) 2.07 2.25 -1.64 -1.48 -1.81 -1.64 0.57", "172 (InGa2) 1.80 2.50 5.32 5.00 5.52 5.34 0.35", "173 (Ga3) 1.88 2.02 4.50 4.21 4.69 4.51 0.46"], "mean_size_of_C_Q_MHz": {"all": {"r²SCAN": 4.52, "LAK": 4.23, "HSE06": 4.68, "semicore r²SCAN": 4.53}, "the 79 with 3 metals": {"r²SCAN": 5.02, "LAK": 4.69, "HSE06": 5.2, "semicore r²SCAN": 5.03}, "the 23 with 4 metals": {"r²SCAN": 2.79, "LAK": 2.64, "HSE06": 2.9, "semicore r²SCAN": 2.79}}}, "run_times": ["r²SCAN ground state, with core levels and field gradients, in VASP (174 atoms): 453 s on 16 vCPUs (AMD EPYC).", "LAK ground state, with core levels and field gradients, in VASP (174 atoms): 513 s on 16 vCPUs (AMD EPYC).", "HSE06 ground state, with core levels and field gradients, in VASP (174 atoms): 3,283 s on 16 vCPUs (Intel Xeon).", "semicore r²SCAN ground state, with core levels and field gradients, in VASP (174 atoms): 2,268 s on 16 vCPUs (Intel Xeon)."]}